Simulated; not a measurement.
{"formula": "CaZrGeO5", "space_group": "P-1", "property": "point defect", "of": {"defect": "O vacancy", "site": ["O", "2i", 0.0734, 0.6627, 0.8728]}, "method": {"name": "r²SCAN supercell at one k-point, searched from several starting structures in PBEsol, corrected for its size, and set against HSE06's band edges", "program": "VASP 6.6.1, with our DFT code for the band edges and the permittivity, and pydefect 0.10.1 for the correction", "known_error": "Seven anion vacancies' levels were 0.6 eV from measured ones on average; formation energies were 0.5 eV off for Schottky and Frenkel pairs, nearly all in halides, and a like calculation of neutral oxygen vacancies was 0.8 eV off."}, "notes": ["Charges from +2 to 0 were calculated, in a supercell of 80 atoms whose images lie 10.5 Å apart. There, at one mean-value k-point, away from Γ, VASP relaxed eleven defect structures with PBEsol, and then, with r²SCAN, the best at each charge that the defect held. A relaxation stops, often at its first step in the second functional, once it is predicted to gain under 4 meV more in the first or 8 meV in the second, and that gain is counted. One that runs out of steps may have up to 50 meV left. The size correction (after Kumagai and Oba) uses a static permittivity of 13 to 20 by axis. Of three sites it is on the one that is lowest at a charge of +2, by 0.01 and 0.34 eV in PBEsol. Its other charges were started only there, and on another site its levels may differ. Of the five sites that O has, only three were calculated.", "The remaining notes are on the crystal's structure and ground state.", "The gap in r²SCAN is typically 20 to 30% too narrow, by our tests."], "caution": "Some of these results are doubtful; see the notes after them.", "structure": {"cell": {"a": 5.579, "b": 5.79, "c": 7.469, "alpha": 104.42, "beta": 101.78, "gamma": 107.29}, "sites": [["Ca", "2i", 0.3462, 0.6811, 0.2052], ["Zr", "1a", 0, 0, 0], ["Zr", "1b", 0, 0, 0.5], ["Ge", "2i", 0.3148, 0.6747, 0.7508], ["O", "2i", 0.0734, 0.6627, 0.8728], ["O", "2i", 0.1028, 0.9303, 0.2509], ["O", "2i", 0.2829, 0.3748, 0.6045], ["O", "2i", 0.3112, 0.891, 0.6251], ["O", "2i", 0.3975, 0.2459, 0.0567]], "relaxed_in": "r²SCAN", "starting_structure": "a calculated one from the Materials Project"}, "values": {"host_band_gap_eV": 5.67, "stable_charges": [2, 0], "further_charges_may_be_stable": true, "transition_levels": [{"charges": "+2/0", "above_valence_band_eV": 2.71, "below_conduction_band_eV": 2.95}], "formation_energy_with_fermi_level_at_valence_band_top_eV": {"+2": -4.28, "+1": -0.99, "0": 1.15}, "formation_energy_with_fermi_level_in_mid_gap_eV": 1.15, "growth_for_these_energies": {"favours_the_defect": "most", "chemical_potentials_from_elements_at_0_K_eV": {"O": -2.87}, "in_equilibrium_with": ["the phases into which the crystal would decompose, in its place", "elemental Ge", "solid CaGeO₃ from the Materials Project", "solid Ca₂GeO₄ from the Materials Project"]}, "opposite_growth": {"chemical_potentials_from_elements_at_0_K_eV": {"O": -1.1}, "in_equilibrium_with": ["the phases into which the crystal would decompose, in its place", "O₂ gas at 1000 K and 1 bar"], "adds_to_formation_energy_eV": 1.77}}, "ground_state": {"method": "r²SCAN", "program": "our DFT code", "energy_above_hull_meV_per_atom": 10, "magnetic_order": "none"}, "notes_on_the_results": {"notes": ["Aligned by the mean electrostatic potential, HSE06's valence-band top lies 0.77 eV below r²SCAN's, and its conduction-band bottom 0.36 eV above r²SCAN's, whose gap is 4.54 eV with the supercell's settings. Unless it is said below, a deep level stays put while those edges move, so its depth changes by that edge's shift.", "The level (+2/0) takes more than one electron at once (negative U), and there the charge +1 lies 0.58 eV higher.", "At a charge of +2, one Ge atom nearby moves 1.1 Å away from the site, and then has 4 O at 1.74 to 1.87 Å. At a charge of 0, one O atom nearby moves 2.8 Å, into the empty site (so that the vacancy is then on that atom's site), and then has 1 Ge at 1.89 Å, 1 Zr at 2.08 Å and 2 Ca at 2.39 to 2.47 Å.", "These energies put the crystal 10 meV per atom above its competing phases of other formulas, which is within the functional's error, so it is taken as level with them, which narrows the chemical potentials' range or fixes them.", "No run was made at a negative charge, since the search stops where PBEsol shows no level of the defect's own for more electrons, so such a state isn't ruled out.", "O₂ is taken as no richer than at 1000 K and 1 bar, and all else is at 0 K. With the Fermi level less than 2.14 eV above the valence-band top its energy is below zero, so it would form until it had pushed the Fermi level back.", "At a charge of 0 the vacancy has moved from the site that is named to a neighbouring one, which may be of another kind. Only the nearest neighbours are listed, so longer bonds may be left out. HSE06 often makes so wide a gap too narrow, by a few tenths of an eV or, in the widest, by over 2 eV, so levels may lie further from one edge or both than is given, and one just inside the true gap may be missed. The edges' error also passes into the formation energies of charged states, and of those with a shallow or localised carrier."]}, "run_times": {"this_property": ["Our DFT code, r²SCAN single point (16 atoms, 48 k-points): 13 s on 4 vCPUs (AMD EPYC).", "Our DFT code, HSE06 single point with band energies (16 atoms, 36 k-points, bands at 2 k-points): 76 s on 16 vCPUs (AMD EPYC).", "Our DFT code, r²SCAN single point with band energies (16 atoms, 120 k-points, bands at 4 k-points): 9 s on 16 vCPUs (AMD EPYC).", "Our DFT code, r²SCAN DFPT Γ-point phonons, permittivity and Born charges with their ground state (16 atoms, 48 k-points, further k-points of its own for the field's response): 41 s on 16 vCPUs (AMD EPYC).", "pydefect, finite-size charge corrections, 9 runs: 2 to 3 s each on 4 vCPUs, summing to 24 s.", "Its runs, timed or not, include those on the perfect crystal, and any on an element, but not those behind its hull of competing phases."]}}